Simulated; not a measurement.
{"formula": "Nb10Ge7", "space_group": "P-3m1", "property": "Bader charges", "method": {"name": "r²SCAN, with Bader's analysis of the density", "program": "our DFT code", "known_error": "In our tests on over 100 crystals, our DFT code's and VASP's mean charges of an element differed by 0.01 e in the median, and by about 0.3 e at most, in perchlorates, where our DFT code's match a calculation with all the electrons."}, "notes": ["Sites are numbered by element in the order of the structure's list, and are given only where an element's atoms differ by 0.05 e or more.", "A Bader charge is not an oxidation state: in a salt it's usually smaller, and in an alloy it also counts how the atoms share the space.", "Our own script averages the atoms' charges, and gives any maximum of the density on a bond between two like atoms of a non-metal or metalloid to those atoms.", "Electrons between the atoms, as in an electride, count as an atom's unless the density has a maximum there."], "values": {"mean_charges_e": {"Nb": 0.83, "Ge": -1.19}, "charges_of_unlike_sites_e": {"Nb1": 0.76, "Nb2": 0.77, "Nb3": 0.88, "Nb4": 0.88, "Nb5": 0.88, "Ge1": -1.1, "Ge2": -1.12, "Ge3": -1.21, "Ge4": -1.21, "Ge5": -1.21}, "mean_basin_volumes_Å3": {"Nb": 15.4, "Ge": 18.7}}, "structure": {"cell": {"a": 13.525, "c": 5.387}, "sites": [["Nb", "6g", 0.3313, 0, 0], ["Nb", "6h", 0.3358, 0, 0.5], ["Nb", "6i", 0.0877, 0.9123, 0.2708], ["Nb", "6i", 0.2455, 0.7545, 0.7725], ["Nb", "6i", 0.4205, 0.5795, 0.2297], ["Ge", "1a", 0, 0, 0], ["Ge", "2d", "1/3", "2/3", 0.5034], ["Ge", "6i", 0.1302, 0.8698, 0.7511], ["Ge", "6i", 0.2029, 0.7971, 0.2585], ["Ge", "6i", 0.4636, 0.5364, 0.7533]], "relaxed_in": "r²SCAN", "starting_structure": "a calculated one from the Alexandria database"}, "ground_state": {"method": "r²SCAN", "program": "our DFT code", "energy_above_hull_meV_per_atom": 5, "magnetic_order": "none"}, "run_times": {"this_property": ["Our DFT code, r²SCAN single point with Bader charges (51 atoms, 144 k-points): 2.1 min on 16 vCPUs (Intel Xeon)."]}}